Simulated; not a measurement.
{"formula": "PbMoCl6", "space_group": "C2/c", "property": "relaxed structure and formation energy", "method": {"name": "r²SCAN+U+rVV10 (U = 2.7 eV on Mo)", "program": "dft", "known_error": "On oxides and halides with a U in our tests, it missed measured formation enthalpies by 0.03 eV per atom and volumes by 2% on average. Its competing phases and elements may have used any of our builds. Put on one zero, their energies agreed within 0.13 meV per atom in nine of ten, but about one magnetic run in fifty ended in another state."}, "notes": ["The values with spin–orbit coupling rest on a further run, with no atom moved and the spins started along c. All the others leave it out. In our tests on four compounds of Pb, formation energies lay 0.12 eV per atom below measured enthalpies on average without the coupling, and 0.03 below with it.", "The hull is built from a list of measured and predicted phases of these elements, in the same method. Most of those were relaxed by a learned potential and then loosely by DFT, which in a few left the potential's cell as it was.", "The energies of the metals with a U, and of O₂, F₂ and Cl₂, each have a shift that is fitted to measured formation enthalpies.", "A label such as Cl1 counts that element's sites, in the structure's order.", "The formation energy is relative to fcc Pb, Mo's fitted energy and Cl₂'s fitted energy.", "Our list of phases has no other structure of this formula, so none was compared.", "r²SCAN+U+rVV10 can choose the wrong magnetic order, or give one to a crystal that really has none."], "caution": "Some of these results are doubtful; see the notes after them.", "values": {"formation_energy_eV_per_atom": -1.185, "energy_above_hull_meV_per_atom": 1, "band_gap_eV": 1.23, "gap_is_direct": false, "least_direct_gap_eV": 1.26, "density_g_per_cm3": 4.18, "volume_Å3_per_atom": 25.61, "magnetic_order": "antiferromagnetic", "kind_of_order_is_decided_in_this_method": true, "net_moment_μB_per_formula_unit": 0.0, "formation_energy_with_spin_orbit_eV_per_atom": -1.143, "band_gap_with_spin_orbit_eV": 1.22, "dimensions_of_bonding": 3, "is_polar": false, "nearest_neighbours_Å": {"Mo–Cl": 2.36, "Pb–Cl": 3.01}, "neighbours": {"Pb": "10 Cl (8 at 3.01 to 3.10 and 2 at 3.61 Å)", "Mo": "6 Cl (2 at 2.36, 2 at 2.38 and 2 at 2.43 Å) [MoCl₆ octahedron]", "Cl1": "1 Mo at 2.36 Å and 1 Pb at 3.01 Å (Mo–Cl–Pb 94°)", "Cl2": "1 Mo at 2.38 Å and 2 Pb at 3.07 and 3.61 Å", "Cl3": "1 Mo at 2.43 Å and 2 Pb at 3.04 and 3.10 Å"}, "shortest_distances_of_other_pairs_Å": {"Pb–Mo": 3.95}, "lowest_mixture_of_other_formulas": [{"formula": "MoCl5", "space_group": "P-1", "share_of_atoms": 0.375, "formation_energy_eV_per_atom": -0.9, "structure_is_from": "the Materials Project"}, {"formula": "PbCl2", "space_group": "Pnma", "share_of_atoms": 0.375, "formation_energy_eV_per_atom": -1.389, "structure_is_from": "the Materials Project"}, {"formula": "MoCl3", "space_group": "C2/m", "share_of_atoms": 0.25, "formation_energy_eV_per_atom": -1.308, "structure_is_from": "the Materials Project"}], "energy_above_that_mixture_meV_per_atom": 1}, "structure": {"cell": {"a": 9.847, "b": 8.295, "c": 10.033, "beta": 88.84}, "sites": [["Pb", "4e", 0, 0.0242, 0.25], ["Mo", "4c", 0.25, 0.25, 0], ["Cl", "8f", 0.0351, 0.3276, 0.0877], ["Cl", "8f", 0.1719, 0.2824, 0.7787], ["Cl", "8f", 0.1767, 0.0301, 0.5016]], "relaxed_in": "r²SCAN+U+rVV10 (U = 2.7 eV on Mo)", "before_relaxation": {"source": "a calculated one from the Alexandria database", "space_group": "C2/c", "cell": {"a": 11.119, "b": 8.127, "c": 9.994, "beta": 92.16}, "sites": [["Pb", "4e", 0, 0.0199, 0.25], ["Mo", "4c", 0.25, 0.25, 0], ["Cl", "8f", 0.073, 0.3318, 0.1076], ["Cl", "8f", 0.1517, 0.2879, 0.7878], ["Cl", "8f", 0.1697, 0.0301, 0.5012]]}}, "notes_on_the_results": {"notes": ["DFT reaches this structure both by itself and after a learned potential has taken the relaxation's first steps. No distortion of lower symmetry was looked for, except any that an order of spins or orbitals brings, so the crystal may be unstable against one.", "The crystal's relaxation moved far from the starting structure.", "Through its 10 Cl, Pb shares faces with 2 Mo, edges with 2 Pb and 2 Mo, and corners with 4 Pb. Through its 6 Cl, Mo shares faces with 2 Pb, and edges with 2 Pb.", "Occupations of the d shells' natural orbitals, out of 1 for each spin, with U = 2.7 eV on Mo: Mo, majority 0.99, 0.98, 0.46, 0.40, 0.32 and minority 0.39, 0.37, 0.21, 0.15, 0.14.", "The electrons with a U may settle in several states, and this is the lowest that a search found in this cell.", "The band gap is indirect, from the zone-boundary point k = (1, 0, 0.5) to the zone-boundary point k = (1, 0, 0). The least direct gap lies at a point near k = (0.95, 0.17, −0.1). Here k is in the reciprocal axes of the conventional cell.", "The gap in r²SCAN+U+rVV10 may be too narrow, but a U on Mo or W can also open a gap in a crystal that is really a metal."]}, "run_times": {"relaxation_and_ground_state": ["The learned potential PET-MAD, first guess at the structure, which DFT may not use (16 atoms): 19 s on 4 vCPUs (AMD EPYC).", "r²SCAN+U+rVV10 single point, 27 runs (spin-polarised): from 9 s (16 atoms, 48 k-points, light settings) to 51 s (64 atoms, 15 k-points, light settings) on 16 vCPUs (Intel Xeon), summing to 9.1 min.", "r²SCAN+U+rVV10 single point (16 atoms, 48 k-points, light settings): 19 s on 4 vCPUs (Intel Xeon).", "r²SCAN+U+rVV10 search for the lowest filling of the orbitals, 3 runs (16 atoms, 9 k-points, spin-polarised, light settings): 38 s to 9.4 min each on 4 vCPUs (Intel Xeon), summing to 19 min.", "r²SCAN+U+rVV10 relaxation, 5 runs (16 atoms, spin-polarised): from 11 s (30 k-points, 2 steps) to 58 s (100 k-points, 2 steps) on 16 vCPUs, summing to 2.5 min.", "r²SCAN+U+rVV10 single point with band energies, 4 runs (16 atoms, spin-polarised): from 15 s (16 k-points, bands at 18 k-points) to 38 s (100 k-points, bands at 132 k-points) on 16 vCPUs (Intel Xeon), summing to 1.9 min.", "r²SCAN+U+rVV10+SOC single point with band energies (16 atoms, 16 k-points, bands at 18 k-points): 32 s on 16 vCPUs (Intel Xeon).", "Together these used 5.0 vCPU-hours."]}}